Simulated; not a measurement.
{"formula": "Ca3Al2As4", "space_group": "C2/c", "property": "point defect", "of": {"defect": "Li on Ca's site", "site": ["Ca", "8f", 0.1214, 0.372, 0.9758]}, "method": {"name": "DD-RSH-CAM supercell at one k-point, with the atoms held where r²SCAN left them after a search in PBEsol, and corrected for its size", "program": "VASP 6.6.1, with our DFT code for the band gap and the permittivities, and pydefect 0.10.1 for the correction", "known_error": "Four deep acceptors' levels were 0.4 to 1.2 eV deeper than measured."}, "notes": ["Only the nearest neighbours are listed, so longer bonds may be left out.", "A shallow level's depth isn't the hybrid's own, since the model takes its mass and permittivity from the study in r²SCAN.", "The remaining notes are on the crystal's structure and ground state.", "The gap in r²SCAN is typically 20 to 30% too narrow, by our tests."], "caution": "Some of these results are doubtful; see the notes after them.", "structure": {"cell": {"a": 12.982, "b": 10.108, "c": 6.636, "beta": 90.79}, "sites": [["Ca", "4e", 0, 0.0988, 0.25], ["Ca", "8f", 0.1214, 0.372, 0.9758], ["Al", "8f", 0.2038, 0.1241, 0.5891], ["As", "8f", 0.1115, 0.3294, 0.4763], ["As", "8f", 0.1544, 0.088, 0.9381]], "relaxed_in": "r²SCAN", "starting_structure": "a calculated one from the Materials Project"}, "values": {"host_band_gap_eV": 1.87, "stable_charges": [0, -1], "transition_levels": [{"charges": "0/-1", "above_valence_band_eV": 0.01, "below_conduction_band_eV": 1.85, "kind": "shallow acceptor"}]}, "ground_state": {"method": "r²SCAN", "program": "our DFT code", "energy_above_hull_meV_per_atom": 0, "magnetic_order": "none"}, "notes_on_the_results": {"notes": ["Charges from +1 to −1 were calculated, in a supercell of 54 atoms whose images lie 10.1 Å apart. There, at one mean-value k-point, away from Γ, VASP relaxed eight defect structures with PBEsol, and then, with r²SCAN, the best at each charge that the defect held. A relaxation stops, often at its first step in the second functional, once it is predicted to gain under 4 meV more in the first or 8 meV in the second, and that gain is counted. One that runs out of steps may have up to 50 meV left. The size correction (after Kumagai and Oba) uses a static permittivity of 14 to 24 by axis. Of two sites it is on the one that is lowest at a charge of −1, by 0.06 eV in PBEsol. Its other charges were started only there, and on another site its levels may differ.", "VASP then ran DD-RSH-CAM on two of the defect's structures and on the perfect cell, with the atoms held. Those are the states that were stable in r²SCAN or might become so, and the hybrid hasn't tested any other charge. The valence-band top is the perfect cell's highest level, moved by r²SCAN's step from its k-point to the true top, and the gap of 1.9 eV is DD-RSH-CAM's by our DFT code. DD-RSH-CAM's share of exact exchange falls from 100% at short range to 12% at long range, which is the inverse of the crystal's electronic permittivity, and is half way between at 0.4 Å.", "As the Fermi level rises through the gap, the defect's charge goes from 0 to −1. (0/−1) is shallow: no deeper state of its hole was found, and a hydrogen-like model with a calculated band mass of 0.33 free-electron masses binds it by roughly 0.015 eV. No positive state was found to be stable in the gap.", "Counting from the valence-band top, the study from r²SCAN's energies, in HSE06's gap of 1.7 eV, has (0/−1) shallow, about 0.015 eV from the valence-band top by a hydrogen-like model.", "At a charge of −1, it has 5 As at 2.73 to 3.35 Å and 1 Al at 3.35 Å, where Ca had 6 As at 2.91 to 3.35 Å and 1 Al at 3.44 Å (of which 1 As is now 3.66 Å away), and lies 0.3 Å off the site.", "In DD-RSH-CAM some of the charge is in a band at a charge of 0, so that state is left out.", "These further numbers aren't settled. A state at a charge of 0 isn't counted, since some of the charge is in a band. If it is counted, then by DD-RSH-CAM's own states, at 0 and −1, (0/−1) lies 0.03 eV inside the valence band. The energy of so spread a hole depends on the cell. At its one k-point, the perfect crystal's highest filled level lies 0.36 eV below the valence-band top, and the hole gains up to 0.20 eV by exchange with itself.", "Another form of this crystal is 4 meV per atom lower, so this one may be unstable to a distortion that this supercell can't hold."]}, "run_times": {"this_property": ["Our DFT code, r²SCAN DFPT permittivity and Born charges with their ground state (18 atoms, 54 k-points, further k-points of its own for the field's response): 91 s on 16 vCPUs (AMD EPYC).", "Our DFT code, RPA@r²SCAN dielectric matrix at one q-point with its ground state (18 atoms, 2 k-points, 1,816 empty bands, 150 eV screening cutoff): 81 s on 16 vCPUs (AMD EPYC).", "Our DFT code, DD-RSH-CAM single point (18 atoms, 36 k-points): 2.3 min on 32 vCPUs (AMD EPYC).", "Our DFT code, DD-RSH-CAM's screened stand-in single point with band energies (18 atoms, 36 k-points, bands at 1 k-point): 2.4 min on 32 vCPUs (AMD EPYC).", "Our DFT code, r²SCAN single point (18 atoms, 24 k-points): 9 s on 4 vCPUs (AMD EPYC).", "Our DFT code, HSE06 single point with band energies (18 atoms, 36 k-points, bands at 1 k-point): 2.3 min on 32 vCPUs (AMD EPYC).", "Our DFT code, r²SCAN single point with band energies (18 atoms, 50 k-points, bands at 4 k-points): 15 s on 4 vCPUs (AMD EPYC).", "Our DFT code, r²SCAN DFPT Γ-point phonons, permittivity and Born charges with their ground state (18 atoms, 54 k-points, further k-points of its own for the field's response): 3.0 min on 16 vCPUs (AMD EPYC).", "pydefect, finite-size charge corrections, 8 runs: 2 s each on 4 vCPUs (Intel Xeon), summing to 16 s.", "Its runs, timed or not, include those on the perfect crystal, and the semilocal search for the defect's structures."]}}